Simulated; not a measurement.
{"formula": "Ti9In3O2", "space_group": "C2", "property": "magnetic moments under pressure", "method": {"name": "r²SCAN, from cells of slightly less and more volume with the shape and atoms relaxed, at 0 K", "program": "dft", "known_error": "In our tests of r²SCAN on three strongly magnetic metals, the net moment's fall with pressure was within 12% of the measured one in two of them, but three times too small in YFe₂, and in 29 crystals whose d ln m/d ln V was 1 or more, another meta-GGA found no magnetic order in half, and typically differed by a factor of two in the rest."}, "notes": ["The remaining notes are on the crystal's structure and ground state.", "The crystal's structure is within 0.1 Å of space group C2/m.", "r²SCAN can give a metal moments that are too large, or that the real one lacks, and can choose the wrong order."], "caution": "Some of these results are doubtful; see the notes after them.", "values": {"log_moment_slope_with_log_volume": 5.06, "hydrostatic_bulk_modulus_GPa": 128}, "structure": {"cell": {"a": 10.447, "b": 5.799, "c": 7.258, "beta": 92.86}, "sites": [["Ti", "2a", 0, 0, 0], ["Ti", "4c", 0.0794, 0.7409, 0.6572], ["Ti", "4c", 0.0797, 0.2738, 0.6571], ["Ti", "4c", 0.1672, 0.5079, 0.3256], ["Ti", "4c", 0.2491, 0.7551, 0.9998], ["In", "2a", 0, 0.5032, 0], ["In", "4c", 0.1675, 0.0069, 0.3354], ["O", "4c", 0.1606, 0.0064, 0.8284]], "relaxed_in": "r²SCAN", "starting_structure": "a calculated one from the Alexandria database"}, "ground_state": {"method": "r²SCAN", "program": "dft", "energy_above_hull_meV_per_atom": 37, "magnetic_order": "antiferromagnetic"}, "notes_on_the_results": {"notes": ["With 2% less and more volume (steps of 0.02 in ln V), and the shape and atoms relaxed, in the same magnetic order, the pressure changes by +2.68 and −2.43 GPa, which is a bulk modulus of 128 GPa. Each 1% of volume changes a by 0.33%, b by 0.34% and c by 0.33%, and the angles too.", "The integral of the spin density's size, which is 0.48 μB per atom, changes by −10.86% when squeezed and by +9.39% when stretched, so d ln m/d ln V is 5.06.", "In this method a strain lowers the structure's energy, so it is mechanically unstable, and these results are for it with its symmetry kept.", "The remaining notes are on the crystal's structure and ground state.", "The crystal's relaxation began in space group P-3m1 with 14 atoms in the primitive cell, and didn't keep that symmetry.", "Against the structure on which the magnetic orders were first compared, the lowest one's relaxation strains the crystal by up to 3.9% and shifts atoms by up to 0.13 Å."]}, "run_times": {"this_property": ["r²SCAN relaxation in a fixed cell, 7 runs (28 atoms, 210 k-points, spin-polarised): from 1.7 min (1 step) to 5.1 min (5 steps) on 16 vCPUs (AMD EPYC), summing to 29 min."]}}